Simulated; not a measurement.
{"formula": "GaAlN2", "space_group": "P3m1", "property": "spin–orbit splittings at the band edges", "method": {"name": "r²SCAN with spin–orbit coupling", "program": "dft", "known_error": "In our tests on 11 semiconductors with no atom heavier than tellurium, r²SCAN's split-off energies were typically 5% under the measured ones (in Carrier and Wei, arXiv:cond-mat/0403409), while its gaps are usually too narrow, and its spin splittings have had only one test against measurement (Sakano et al., arXiv:1205.3005)."}, "notes": ["The bands, and so the gap, were made self-consistent with spin–orbit coupling, with no atom moved.", "The remaining notes are on the crystal's structure and ground state.", "The gap in r²SCAN is typically 20 to 30% too narrow, by our tests."], "structure": {"cell": {"a": 3.143, "c": 5.093}, "sites": [["Ga", "1a", 0, 0, 0], ["Al", "1b", "1/3", "2/3", 0.498], ["N", "1a", 0, 0, 0.3852], ["N", "1b", "1/3", "2/3", 0.8698]], "relaxed_in": "r²SCAN", "starting_structure": "a calculated one from the Materials Project"}, "values": {"r²SCAN_gap_without_the_coupling_eV": 3.4, "r²SCAN_gap_with_the_coupling_eV": 3.39, "valence_top_at": "Γ", "conduction_bottom_at": "Γ", "valence_spin_splitting_meV": 0, "valence_spin_splitting_coefficient_α_eV_Å": "under 0.05", "conduction_spin_splitting_meV": 0, "conduction_spin_splitting_coefficient_α_eV_Å": "under 0.05"}, "ground_state": {"method": "r²SCAN", "program": "dft", "energy_above_hull_meV_per_atom": 8, "magnetic_order": "none"}, "notes_on_the_results": {"notes": ["Without the coupling, the valence edge at Γ has three levels within 126 meV. With it, the second pair of levels there lies 8.5 meV lower than the first, and the third 132 meV lower. The closest fit to one threefold level has a split-off energy of 13 meV. That doesn't count as a value, since unrelated levels can fit so small an energy by chance.", "Without the coupling, the conduction edge isn't a threefold level that lies clear of the other bands, so it gets no split-off energy.", "Spins at the valence edge: the band's two branches lie within 1 meV of each other. Near Γ they have no splitting that is linear in k, or one with a coefficient under 0.05 eV Å.", "Spins at the conduction edge: the band's two branches lie within 1 meV of each other. Near Γ they have no splitting that is linear in k, or one with a coefficient under 0.05 eV Å."]}, "run_times": {"this_property": ["r²SCAN+SOC single point with band energies (4 atoms, 243 k-points, with a search for the band edges): 29 s on 4 vCPUs (Intel Xeon)."]}}